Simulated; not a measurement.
{"formula": "Na5CaH7", "space_group": "Cmcm", "property": "Bader charges", "method": {"name": "r²SCAN, with Bader's analysis of the density", "program": "our DFT code", "known_error": "In our tests on over 100 crystals, our DFT code's and VASP's mean charges of an element differed by 0.01 e in the median, and by about 0.3 e at most, in perchlorates, where our DFT code's match a calculation with all the electrons."}, "notes": ["Sites are numbered by element in the order of the structure's list, and are given only where an element's atoms differ by 0.05 e or more.", "A Bader charge is not an oxidation state: in a salt it's usually smaller, and in an alloy it also counts how the atoms share the space.", "Our own script averages the atoms' charges, and gives any maximum of the density on a bond between two like atoms of a non-metal or metalloid to those atoms.", "The remaining notes are on the crystal's structure and ground state.", "The gap in r²SCAN is typically 20 to 30% too narrow, by our tests."], "structure": {"cell": {"a": 3.343, "b": 11.118, "c": 19.085}, "sites": [["Na", "4a", 0, 0, 0], ["Na", "8f", 0, 0.2753, 0.0759], ["Na", "8f", 0, 0.4569, 0.6515], ["Ca", "4c", 0, 0.8032, 0.25], ["H", "4c", 0, 0.4375, 0.25], ["H", "8f", 0, 0.0942, 0.6189], ["H", "8f", 0, 0.1975, 0.1833], ["H", "8f", 0, 0.3656, 0.5369]], "relaxed_in": "r²SCAN", "starting_structure": "a calculated one from the Alexandria database"}, "values": {"mean_charges_e": {"Na": 0.82, "Ca": 1.49, "H": -0.8}, "charges_of_unlike_sites_e": {"H1": -0.77, "H2": -0.81, "H3": -0.79, "H4": -0.82}, "mean_basin_volumes_Å3": {"Na": 9.7, "Ca": 14.4, "H": 16.4}}, "ground_state": {"method": "r²SCAN", "program": "our DFT code", "energy_above_hull_meV_per_atom": 31, "magnetic_order": "none"}, "run_times": {"this_property": ["Our DFT code, r²SCAN single point with Bader charges (26 atoms, 160 k-points): 9 s on 16 vCPUs (Intel Xeon)."]}}